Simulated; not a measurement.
{"formula": "BiVO4", "space_group": "I4_1/amd", "property": "point defect", "of": {"defect": "interstitial H"}, "method": {"name": "r²SCAN supercell at one k-point, searched from several starting structures in PBEsol, corrected for its size, and set against HSE06's band edges", "program": "VASP 6.6.1, with our DFT code for the band edges and the permittivity, and pydefect 0.10.1 for the correction", "known_error": "This sort of defect wasn't checked systematically, but donors' levels deeper than 0.1 eV were 0.4 eV from measured ones on average, and anion vacancies' 0.6 eV; formation energies were 0.5 eV off for Schottky and Frenkel pairs, nearly all in halides, and a like calculation of neutral oxygen vacancies was 0.8 eV off."}, "notes": ["Charges from +1 to −1 were calculated, in a supercell of 48 atoms whose images lie 9.7 Å apart. There, at one mean-value k-point, away from Γ, VASP relaxed ten defect structures with PBEsol, and then, with r²SCAN, the best at each charge that the defect held. A relaxation stops, often at its first step in the second functional, once it is predicted to gain under 4 meV more in the first or 8 meV in the second, and that gain is counted. One that runs out of steps may have up to 50 meV left. The size correction (after Kumagai and Oba) uses a static permittivity of 49 to 52 by axis.", "Only its likeliest places were calculated, so a lower one may have been missed. Only the nearest neighbours are listed, so longer bonds may be left out. In such a compound of Bi and V, HSE06's gap may be too wide as well as too narrow, and the levels' depths err with it. The edges' error also passes into the formation energies of charged states, and of those with a shallow or localised carrier.", "The remaining notes are on the crystal's structure and ground state.", "With spin–orbit coupling a gap in r²SCAN is usually too narrow, so it needn't be nearer the real one than the gap without."], "caution": "Some of these results are doubtful; see the notes after them.", "values": {"host_band_gap_eV": 3.74, "stable_charges": [1, 0], "further_charges_may_be_stable": true, "transition_levels": [{"charges": "+1/0", "above_valence_band_eV": 2.76, "below_conduction_band_eV": 0.98, "kind": "electron localised at the defect"}], "formation_energy_with_fermi_level_at_valence_band_top_eV": {"+1": -1.71, "0": 1.05, "-1": 5.23}, "formation_energy_with_fermi_level_in_mid_gap_eV": 0.16, "growth_for_these_energies": {"favours_the_defect": "most", "chemical_potentials_from_elements_at_0_K_eV": {"H": -0.71}, "in_equilibrium_with": ["H₂ gas at 1000 K and 1 bar"]}, "unpaired_electrons": {"+1": 0, "0": 1}, "capture_of_a_carrier": {"charge_before": 0, "captures": "hole", "zero_phonon_line_eV": 2.76, "relaxation_energy_eV": 0.99, "mean_phonon_energy_meV": 82, "huang_rhys_factor": 12.2, "classical_barrier_to_nonradiative_capture_eV": 0.79, "emission_peak_if_radiative_eV": 1.77, "emission_width_at_300_K_eV": 0.7}}, "structure": {"origin_choice": 2, "cell": {"a": 7.303, "c": 6.441}, "sites": [["Bi", "4a", 0, 0.75, 0.125], ["V", "4b", 0, 0.25, 0.375], ["O", "16h", 0, 0.0689, 0.2059]], "relaxed_in": "r²SCAN", "starting_structure": "a measured one from the Crystallography Open Database"}, "ground_state": {"method": "r²SCAN", "program": "our DFT code", "energy_above_hull_meV_per_atom": 0, "magnetic_order": "none"}, "notes_on_the_results": {"notes": ["Aligned by the mean electrostatic potential, HSE06's valence-band top lies 0.46 eV below r²SCAN's, and its conduction-band bottom 0.42 eV above r²SCAN's, whose gap is 2.87 eV with the supercell's settings. These values leave out spin–orbit coupling, which narrows the ground state's gap by 0.20 eV. Unless it is said below, a deep level stays put while those edges move, so its depth changes by that edge's shift.", "At the level (+1/0) the electron is localised on a single V (one with 4 O neighbours). Its energy is taken from the orbital that it fills, in the distorted cell with that orbital empty, since r²SCAN would spread it out, and moves with the conduction-band bottom from r²SCAN to HSE06. It isn't known whether the defect can turn negative, since no starting structure put a second electron into the first one's distortion.", "At a charge of +1, it has 1 O at 1.03 Å. At a charge of 0 the defect has the localised electron. 79% of its orbital is on one V, with 8% on one O nearby. The V's 4 bonds to O, of 1.68 to 1.83 Å, lengthen by between 0.02 and 0.11 Å.", "At a charge of −1 it or the atoms near it can rearrange, but the best such structure that was found misses being stable by 0.43 eV where it comes nearest: it has 2 V at 1.79 to 1.86 Å and 1 O at 2.17 Å.", "At a charge of 0 the defect can capture a hole from the valence-band top, which frees 2.76 eV. The atoms then move, by 3.0 amu^½ Å in mass-weighted distance, and give 0.99 eV to phonons, so the emission peaks at 1.77 eV. Of that relaxation, 0.36 eV is the correction for the cell's size, mostly for the ions' polarisation beyond it. The motion and its forces are only those within the cell. By the forces that set off that motion, the phonons' mean energy is 82 meV, and so the Huang–Rhys factor is 12. That makes the band 0.67 eV wide at half its height in the cold, and 0.70 eV at 300 K. The two states' parabolas cross 0.79 eV up, which is the classical barrier to capture without light. Any error in HSE06's gap passes into these energies. Stiff modes rule the phonons' mean energy, so the Huang–Rhys factor is a lower bound. In our tests in GaN, this method's emission peaks were 0.15 to 0.9 eV too low.", "By this method an electron also traps itself in the perfect crystal, by 0.47 eV, so no more than the rest of its depth binds it to the defect.", "H₂ is taken as no richer than at 1000 K and 1 bar, and all else is at 0 K. Steam and hydrogen's other gaseous compounds are counted only as solids at 0 K, so in a crystal that hydrogen reduces easily the true formation energy is higher. With the Fermi level less than 1.71 eV above the valence-band top its energy is below zero, so it would form until it had pushed the Fermi level back.", "Another form of this crystal is 1 meV per atom lower, so this one may be unstable to a distortion that this supercell can't hold.", "The remaining notes are on the crystal's structure and ground state.", "Without spin–orbit coupling, a wide gap in r²SCAN of an oxide of Bi is typically within about 10% of the measured edge of absorption."]}, "run_times": {"this_property": ["Our DFT code, r²SCAN single point (12 atoms, 4×4×4 k-mesh): 8 s on 4 vCPUs (AMD EPYC).", "Our DFT code, HSE06 single point with band energies (12 atoms, 4×4×4 k-mesh, bands at 3 k-points): 38 s on 16 vCPUs (AMD EPYC).", "Our DFT code, r²SCAN single point with band energies (12 atoms, 5×5×5 k-mesh, bands at 4 k-points): 7 s on 4 vCPUs (AMD EPYC).", "Our DFT code, r²SCAN DFPT Γ-point phonons, permittivity and Born charges with their ground state (12 atoms, 5×5×5 k-mesh, further k-points of its own for the field's response): 34 s on 16 vCPUs (AMD EPYC).", "pydefect, finite-size charge corrections, 17 runs: 2 to 4 s each on 4 vCPUs, summing to 42 s.", "Its runs, timed or not, include those on the perfect crystal, and any on an element, but not those behind its hull of competing phases."]}}